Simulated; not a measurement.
{"formula": "Sr3CaO4", "space_group": "Pm-3m", "property": "Bader charges", "method": {"name": "r²SCAN, with Bader's analysis of the density", "program": "our DFT code", "known_error": "In our tests on over 100 crystals, our DFT code's and VASP's mean charges of an element differed by 0.01 e in the median, and by about 0.3 e at most, in perchlorates, where our DFT code's match a calculation with all the electrons."}, "notes": ["A Bader charge is not an oxidation state: in a salt it's usually smaller, and in an alloy it also counts how the atoms share the space.", "Our own script averages the atoms' charges, and gives any maximum of the density on a bond between two like atoms of a non-metal or metalloid to those atoms.", "The remaining notes are on the crystal's structure and ground state.", "The gap in r²SCAN is typically 20 to 30% too narrow, by our tests."], "caution": "The crystal's structure or ground state is in some doubt; see the notes after the results.", "structure": {"cell": {"a": 5.082}, "sites": [["Sr", "3c", 0, 0.5, 0.5], ["Ca", "1a", 0, 0, 0], ["O", "1b", 0.5, 0.5, 0.5], ["O", "3d", 0.5, 0, 0]], "relaxed_in": "r²SCAN", "starting_structure": "a calculated one from the Materials Project"}, "values": {"mean_charges_e": {"Sr": 1.52, "Ca": 1.55, "O": -1.53}, "mean_basin_volumes_Å3": {"Sr": 16.5, "Ca": 13.1, "O": 17.2}}, "ground_state": {"method": "r²SCAN", "program": "our DFT code", "energy_above_hull_meV_per_atom": 37, "magnetic_order": "none"}, "notes_on_the_results": {"notes": ["The remaining notes are on the crystal's structure and ground state.", "Another structure of this formula, one from Alexandria in space group Cmmm, lies 11 meV per atom below the crystal."]}, "run_times": {"this_property": ["Our DFT code, r²SCAN single point with Bader charges (8 atoms, 500 k-points): 4 s on 4 vCPUs (AMD EPYC)."]}}